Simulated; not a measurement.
{"property": "adsorption energy beyond DFT", "adsorbate": "H2O", "adsorbate_name": "water", "adsorbate_formula": "H2O", "surface": "amorphous SiO₂ with 4.1 OH per nm²", "series": ["Adsorption of the hydrides of C, N, O and F on amorphous SiO₂ with 4.1 OH per nm², changing the element", "Adsorption of the hydrides of group 16 on amorphous SiO₂ with 4.1 OH per nm², changing the element", "Adsorption of water and the alcohols, ROH, on amorphous SiO₂ with 4.1 OH per nm², changing the group R", "Adsorption of OHx on amorphous SiO₂ with 4.1 OH per nm², changing the number of H", "Adsorption of oxidants on amorphous SiO₂ with 4.1 OH per nm², changing the oxidant", "Adsorption of H2O on hydroxylated amorphous oxides, changing the oxide", "Adsorption of H2O on hydroxylated SiO₂, changing its form and face", "Adsorption of H2O on the metals, nitrides and oxides that meet in selective deposition, changing the surface", "Adsorption of H2O on amorphous SiO₂, changing how the surface is ended"], "definition": "The energy of the slab with one adsorbate, less those of the relaxed clean slab and the free adsorbate, so that a negative one means binding. It has no zero-point, thermal or spin–orbit term.", "slab": "The slab was cut from a glass that the learned potential PET-MAD-S 1.6 quenched from the melt, and that r²SCAN+rVV10 relaxed to zero stress. Its lower part is held, and the cut bonds there are capped with H or OH. That potential chose which silanols to condense, and annealed the top, and r²SCAN+rVV10 then chose among several forms. Its cell has 60 O, 29 Si and 12 H, and one adsorbate on one side, which is 0.69 per nm².", "structures": "A value beyond DFT is from single points on r²SCAN+rVV10's lattice and structures, and not at its own minimum. The structure with the adsorbate is the lowest found in which it stays whole, from poses that learned potentials proposed. No atom of it is within bonding distance of the surface. It donates 1 hydrogen bond and accepts 1 hydrogen bond.", "methods": {"RPA": "Exact exchange and the RPA's correlation on PBEsol's orbitals, with PAW, cutoffs of 570 eV for the orbitals and 200 eV for the response, and the DFT code's own corrections for that cutoff and for the mesh. It takes the whole slab, without spin, in a cell 22 Å high, with the Γ point, and the free adsorbate in a box. rSE adds renormalised single excitations.", "CCSD(T)-corrected": "The slab's value in RPA+rSE, plus CCSD(T)'s less RPA+rSE's on the slab's atoms that lie round the adsorbate, which are cut alike from the clean slab. With H on their 13 cut bonds they make a cluster of 2 separate pieces, H14O11Si7 and H2O. CCSD(T) is MP2, extrapolated from triple- and quadruple-zeta sets with half of the counterpoise correction, plus its difference from MP2 in the smaller set, with frozen cores, frozen natural orbitals and a tolerance of 1 meV. The sets are correlation-consistent, with diffuse functions on O. The cluster's RPA is extrapolated like its MP2, and its functionals take the larger set.", "the functionals": "Plane-wave PAW DFT, with a dipole correction and Gaussian smearing of 0.01 eV, extrapolated to none. r²SCAN+rVV10 relaxed the slabs at a cutoff of 570 eV with the Γ point. rev-vdW-DF2, RPBE-D3, HSE06-D3 and ωB97M-V are self-consistent single points on those structures, at 510 eV (570 for ωB97M-V). D3 is the dftd3 library's, with zero damping for RPBE and Becke–Johnson damping for HSE06. The free adsorbate is in a box, at Γ. The DFT code's cutoffs are the middle of a smooth edge, and its single points have its search for lower electronic states. The slab's runs have no spin, and that with the adsorbate was tested for a magnetic state."}, "known_errors": {"beyond DFT": "Against 14 measured energies of small molecules on hydroxylated silica, CCSD(T)-corrected erred by 0.43 eV (79%) on average, nearly all by binding too strongly, which missed our marks; r²SCAN+rVV10 erred by 0.51 eV (95%) in the same cases. All but one set a powder against the best site of one patch of glass, which is a hollow or a strained Si. In tests of convergence alone, a finer mesh or a higher response cutoff moved the RPA by 0.01 eV (1%) on average. A larger cluster moved the corrected value by 0.01 eV (1%). It also keeps the difference between RPA+rSE in plane waves and in Gaussians, which was 0.02 eV (2%) on average and 0.09 eV at most.", "the functionals": "Against 14 measured energies of small molecules on hydroxylated silica, r²SCAN+rVV10 failed our check. It missed them by 0.51 eV on average (95% of their mean), mostly binding too strongly, and changes between like cases by 0.30 eV (326%). The other methods' errors in the energies were 83% in rev-vdW-DF2, 78% in RPBE-D3, 101% in HSE06-D3 and 93% in ωB97M-V. All but one of those cases set a powder against the best site of a small patch of glass, which has deep hollows and strained Si. They leave out additions across a Si–O bond, by a rule made after the first results. On quartz, the one crystal, r²SCAN+rVV10's error was 5%. In 76 adsorptions of molecules on silicon and, less often, its oxide and nitride, mostly weak ones, the mean differences from our values corrected to CCSD(T) were 8% (0.05 eV) for r²SCAN+rVV10, 10% for rev-vdW-DF2, 12% for ωB97M-V, 15% for RPBE-D3 and 17% for HSE06-D3. In 70 random cases, two searches that were at least as thorough as this one differed by over 0.05 eV in five (by up to 1.2 eV, or about 50%), and in a sixth only one of them found a minimum with the molecule whole. So a lower structure is missed in a few per cent or more. In 25 cases, 1.3 to 2 times the area moved the energy by 0.02 eV on average (1%), and 0.19 at most. In 27 cases on nine crystalline faces, a slab half as thick again moved it by 0.01 eV on average (1%) and 0.08 at most, but on rutile TiO₂(110) the thickness moved it by up to 0.3 eV (12%). "}, "notes": ["This is one patch of 1.5 nm² of one glass, whose sites differ from each other and from other patches'. It has strained small rings, and hollows about 5 Å deep.", "The energies here count from a higher, metastable form."], "adsorption_energy_eV": {"CCSD(T)-corrected": -0.7, "RPA+rSE": -0.74, "RPA": -0.61, "r²SCAN+rVV10": -0.78, "rev-vdW-DF2": -0.74, "RPBE-D3": -0.68, "HSE06-D3": -0.75, "ωB97M-V": -0.71}, "agreement": "All the methods agree on the sign.", "by_how_much_each_binds_more_than_that_CCSD(T)_value_percent": {"RPA+rSE": 6, "RPA": -13, "r²SCAN+rVV10": 11, "rev-vdW-DF2": 6, "RPBE-D3": -3, "HSE06-D3": 7, "ωB97M-V": 1}, "parts_of_RPA+rSE_eV": {"without_correlation": -0.1, "RPA_correlation": -0.51, "single_excitations": -0.13}, "the_cluster": {"adsorption_energy_on_it_alone_eV": {"r²SCAN+rVV10": -0.78, "ωB97M-V": -0.71, "Hartree–Fock": -0.31, "MP2": -0.69, "RPA": -0.6, "RPA+rSE": -0.73, "CCSD(T)": -0.69}, "the_slab's_CCSD(T)_value_with_r²SCAN+rVV10_in_place_of_RPA+rSE_eV": -0.68, "whole_counterpoise_correction_of_extrapolated_MP2_eV": 0.01, "largest_T1_diagnostic": 0.012, "structure": {"about": "In Å, with z along the outward normal. The cluster's last 13 H are its caps.", "adsorbate": ["O 0.00 0.00 0.00", "H 0.57 0.00 -0.77", "H -0.44 -0.87 0.02"], "cluster": ["O -1.13 -0.08 -4.05", "Si 0.49 -0.04 -3.92", "Si -2.40 -0.99 -3.68", "Si 1.20 -3.08 -3.44", "O 1.13 -1.44 -3.35", "O 0.87 1.20 -2.91", "Si 0.37 2.76 -2.83", "O -2.12 -1.53 -2.19", "O -2.30 -4.19 -1.70", "O -1.15 2.80 -2.25", "Si -2.55 -2.67 -1.13", "Si 0.36 5.09 -1.21", "O -4.09 -2.42 -0.76", "Si -1.67 3.24 -0.74", "O -0.67 4.41 -0.17", "O 1.16 3.81 -1.87", "O -1.55 -2.39 0.13", "H -1.63 -2.91 0.93", "O -4.46 1.73 0.03", "H -3.53 1.58 0.30", "O -1.74 1.95 0.22", "H -1.06 1.22 0.15", "H 0.97 0.22 -5.29", "H -2.49 -2.15 -4.59", "H -3.69 -0.25 -3.80", "H 1.65 -3.54 -4.78", "H -0.19 -3.57 -3.23", "H 2.05 -3.72 -2.41", "H 0.59 3.34 -4.18", "H -1.68 -4.56 -2.33", "H -0.48 5.88 -2.14", "H 1.39 6.05 -0.74", "H -4.89 -1.89 -0.72", "H -3.04 3.80 -0.84", "H -4.55 2.53 -0.49"]}}, "run_times": ["r²SCAN+rVV10 and ωB97M-V on capped clusters or the free adsorbate, in a quadruple-zeta basis, in the DFT code (38 atoms): 15 s on one H200.", "r²SCAN+rVV10 and ωB97M-V on capped clusters or the free adsorbate, in a quadruple-zeta basis, in the DFT code (3 atoms): 3 s on 16 vCPUs (AMD EPYC).", "MP2 on capped clusters or the adsorbate, in triple- and quadruple-zeta bases, in the DFT code (38 atoms): 109 s on one H200.", "MP2 on capped clusters or the adsorbate, in triple- and quadruple-zeta bases, in the DFT code (3 atoms): 3 s on 16 vCPUs (AMD EPYC).", "the RPA on PBEsol's orbitals, for capped clusters or the adsorbate, in triple- and quadruple-zeta bases, in the DFT code (38 atoms): 103 s on one H200.", "the RPA on PBEsol's orbitals, for capped clusters or the adsorbate, in triple- and quadruple-zeta bases, in the DFT code (3 atoms): 4 s on 16 vCPUs (AMD EPYC).", "CCSD(T) on capped clusters or the free adsorbate, in a triple-zeta basis, in the DFT code (38 atoms): 28 s on one H200.", "CCSD(T) on capped clusters or the free adsorbate, in a triple-zeta basis, in the DFT code (3 atoms): 2 s on 16 vCPUs (AMD EPYC).", "the RPA on PBEsol's orbitals, in the DFT code, 2 runs (101 to 104 atoms): 61 to 62 s each on one H200.", "the RPA on PBEsol's orbitals, for the free adsorbate, in the DFT code (3 atoms): 14 s on one H200."]}